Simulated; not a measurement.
{"formula": "Ba3Si6O9N4", "space_group": "P3", "property": "spin–orbit splittings at the band edges", "method": {"name": "r²SCAN with spin–orbit coupling", "program": "dft", "known_error": "In our tests on 11 semiconductors with no atom heavier than tellurium, r²SCAN's split-off energies were typically 5% under the measured ones (in Carrier and Wei, arXiv:cond-mat/0403409), while its gaps are usually too narrow, and its spin splittings have had only one test against measurement (Sakano et al., arXiv:1205.3005)."}, "notes": ["The bands, and so the gap, were made self-consistent with spin–orbit coupling, with no atom moved.", "Coordinates of k are in the reciprocal axes of the conventional cell.", "The remaining notes are on the crystal's structure and ground state.", "The gap in r²SCAN is typically 20 to 30% too narrow, by our tests."], "values": {"r²SCAN_gap_without_the_coupling_eV": 5.12, "r²SCAN_gap_with_the_coupling_eV": 5.12, "valence_top_at": "near k = (0.33, 0.31, 0.27)", "conduction_bottom_at": "Γ", "valence_spin_splitting_meV": 1, "conduction_spin_splitting_meV": 0, "conduction_spin_splitting_coefficient_α_eV_Å": "under 0.05"}, "structure": {"cell": {"a": 7.256, "c": 6.794}, "sites": [["Ba", "1a", 0, 0, 0], ["Ba", "1b", "1/3", "2/3", 0.1279], ["Ba", "1c", "2/3", "1/3", 0.1893], ["Si", "3d", 0.0403, 0.7868, 0.4844], ["Si", "3d", 0.451, 0.0739, 0.6963], ["O", "3d", 0.0097, 0.7205, 0.257], ["O", "3d", 0.1187, 0.4106, 0.5449], ["O", "3d", 0.3925, 0.016, 0.9229], ["N", "1a", 0, 0, 0.5334], ["N", "3d", 0.4251, 0.2942, 0.6321]], "relaxed_in": "r²SCAN", "starting_structure": "a calculated one from the Materials Project"}, "ground_state": {"method": "r²SCAN", "program": "dft", "energy_above_hull_meV_per_atom": 0, "magnetic_order": "none"}, "notes_on_the_results": {"notes": ["Without the coupling, neither edge is a threefold level that lies clear of the other bands, so no split-off energy is given.", "Spins at the valence edge: the band's two branches lie within 1 meV of each other. The edge is a valley away from the k-points at which time reversal makes them meet, so it has no Rashba coefficient.", "Spins at the conduction edge: the band's two branches lie within 1 meV of each other. Near Γ they have no splitting that is linear in k, or one with a coefficient under 0.05 eV Å."]}, "run_times": {"this_property": ["r²SCAN+SOC single point with band energies (22 atoms, 4×4×4 k-mesh, with a search for the band edges): 9.0 min on 16 vCPUs (AMD EPYC)."]}}